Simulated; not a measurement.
{"formula": "Sr3Fe2O4Cl2", "space_group": "I4/mmm", "property": "magnetic ordering temperature, exchange couplings and magnons", "method": {"name": "r²SCAN linear response, with a classical Monte Carlo", "program": "The DFT code and UppASD 6.0.2", "known_error": "On insulators it came within a fifth of the measured ordering temperature for 10 of 16 in our first test, but within a quarter for only 3 of 11 in a second, where it gave 0.5 to 5 times the measured one."}, "notes": ["The spins are turned slightly, with all the electrons free to relax, and the energy is mapped on E = −Σ J e·e over pairs of unit vectors, so a positive J favours parallel spins.", "The response is on a k-mesh of 60 points, with 232 empty bands and a smearing of 0.05 eV.", "The response leaves out the U with which the crystal was relaxed.", "The Curie–Weiss temperature is much rougher than an ordering temperature, and can have the wrong sign where couplings compete.", "A coupling's neighbours are the number of such pairs that an atom of its first site has, on average.", "With the same couplings, quantum spins S would have mean-field and Curie–Weiss temperatures (S + 1)/S times as large as these classical ones.", "For Cr, Mn, Fe and Ni, r²SCAN's couplings are about 1.1 to 1.7 times too strong (judging by Alaei et al., arXiv:2504.15764). Classical spins order too low, which partly hides that in the temperature.", "The remaining notes are on the crystal's structure and ground state.", "In our tests on oxides, the gap in r²SCAN with a U missed measured ones by 0.5 eV on average, and was about as often too wide as too narrow.", "r²SCAN+U can choose the wrong magnetic order, or give one to a crystal that really has none."], "caution": "Some of these results are doubtful; see the notes after them.", "structure": {"cell": {"a": 4.023, "c": 22.652}, "sites": [["Sr", "2a", 0, 0, 0], ["Sr", "4e", 0, 0, 0.1516], ["Fe", "4e", 0, 0, 0.4265], ["O", "8g", 0, 0.5, 0.0774], ["Cl", "4e", 0, 0, 0.2955]], "relaxed_in": "r²SCAN+U (U = 2.5 eV on Fe)", "starting_structure": "a calculated one from the Materials Project"}, "values": {"neel_temperature_K": 377, "mean_field_temperature_K": 691, "curie_weiss_temperature_K": -582, "model_keeps_the_order": true, "magnon_bandwidth_meV": 93, "fastest_magnon_speed_km_per_s": 35, "mean_spins_with_what_they_induce_μB": {"Fe": 3.93}, "chief_couplings": [{"pair": "Fe–Fe", "distance_Å": 3.33, "neighbours": 1, "spins": "opposed", "J_meV": -38.3}, {"pair": "Fe–Fe", "distance_Å": 4.02, "neighbours": 4, "spins": "opposed", "J_meV": -31.1}, {"pair": "Fe–Fe", "distance_Å": 5.22, "neighbours": 4, "spins": "parallel", "J_meV": 2.6}, {"pair": "Fe–Fe", "distance_Å": 5.69, "neighbours": 4, "spins": "parallel", "J_meV": 0.9}]}, "measured": ["The measured Néel temperature is 378 K (quoted by May et al., Physical Review Materials, 2025)."], "ground_state": {"method": "r²SCAN+U", "program": "dft", "energy_above_hull_meV_per_atom": 41, "magnetic_order": "antiferromagnetic"}, "notes_on_the_results": {"notes": ["In this calculation it is an insulator.", "All of one atom's couplings add up to: Fe +179 meV. In such a sum each counts as positive where it favours this order. The model fades them out between 7 and 14 Å, and each sum is of the faded ones, though the chief couplings are given whole. In the model, parallel spins lie 164 meV per spin above this order, with the structure held.", "In the model this order is stable against every small turn, so no spiral, canting or other order lies lower.", "In one direction its order has next to no stiffness, since its layers or chains are hardly coupled or since couplings cancel, and a lone layer or chain of such spins never quite orders. So the Monte Carlo's figure is only an estimate: the temperature at which the order spreads across the finite sample that was simulated, or across one of its layers. Whether and where the real crystal orders would depend on its anisotropy and on quantum fluctuations, which are left out.", "The magnons are from linear spin-wave theory without anisotropy. The long waves' speed in the slowest direction couldn't be settled.", "The remaining notes are on the crystal's structure and ground state.", "The lowest calculated mixture of competing phases rests on the fitted energy of Fe, with which that metal's compounds are usually off by 0.1 eV for each of its atoms, and seldom by over 0.3. Alloys and other metal-rich compounds of Fe are left out in r²SCAN+U, and one of them might lower the mixture."]}, "run_times": {"this_property": ["r²SCAN single point (22 atoms, 48 k-points, spin-polarised, light settings): 44 s on 4 vCPUs (AMD EPYC).", "r²SCAN single point with exchange couplings (22 atoms, 60 k-points, spin-polarised): 3.7 min on 16 vCPUs (AMD EPYC).", "UppASD, classical Heisenberg Monte Carlo temperature scan with the model's ground state and spin waves (4 spins and 242 couplings per cell, supercells of some thousands of spins): 46 s on 16 vCPUs (Intel Xeon).", "Together these used 75 vCPU-minutes."]}}